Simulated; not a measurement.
{"formula": "Nd3EuO4Cl4", "space_group": "Pmm2", "property": "magnetic ground state among collinear orders", "method": {"name": "r²SCAN", "program": "our DFT code", "known_error": "On compounds whose moments are Eu's in our tests, it told rightly whether a magnet has a net moment or is an antiferromagnet in 40 of 65, gave a net moment to 25 of the 51 antiferromagnets, and gave moments to all 6 that have no magnetic order. Its competing phases and elements may have used any of our builds. Put on one zero, their energies agreed within 0.13 meV per atom in nine of ten, but about one magnetic run in fifty ended in another state."}, "notes": ["The moments are spins alone, and a site's is that within a sphere whose radius is about 0.4 of its atom's shortest bond.", "A label such as O2 counts that element's sites, in the structure's order.", "Nd is calculated as trivalent, with its 4f electrons held in the core, so their moment and levels are left out. Its PAW file is pslibrary's, regenerated with an added f projector that was set by agreement with VASP.", "r²SCAN puts Eu's filled 4f levels too high, which narrows the gap of a compound of divalent Eu or closes it, and its volume can be 5% too small. It also binds trivalent Eu too weakly, by about 0.6 eV for each Eu atom beyond its usual error, in our test against measurement.", "Beside the open 4f shell of trivalent Ce, Eu or Yb, the gap in r²SCAN usually opens at the 4f levels, and was 4 to 8 times too narrow in our tests on five oxides."], "caution": "Some of these results are doubtful; see the notes after them.", "values": {"magnetic_order_without_the_4f_moments_of_Nd": "ferromagnetic", "kind_of_order_is_decided_in_this_method": false, "net_moment_without_the_4f_moments_of_Nd_μB_per_formula_unit": 6.0, "magnetisation_without_the_4f_moments_of_Nd_T": 0.32, "site_moments_without_the_4f_moments_of_Nd_μB": {"Eu": 5.98, "O2": -0.07, "O3": -0.04}, "list_of_orders": [{"order": "parallel spins", "energy_meV_per_magnetic_atom": 0}, {"order": "spins opposed in none of the Eu–Eu pairs at 4.02 Å, none at 6.83 Å and all at 8.04 Å", "energy_meV_per_magnetic_atom": 0.1}, {"order": "spins opposed in none of the Eu–Eu pairs at 4.02 Å, all at 6.83 Å and none at 8.04 Å", "energy_meV_per_magnetic_atom": 0.1}, {"order": "spins opposed in none of the Eu–Eu pairs at 4.02 Å, all at 6.83 Å and all at 8.04 Å", "energy_meV_per_magnetic_atom": 0.1}, {"order": "spins opposed in all of the Eu–Eu pairs at 4.02 Å, none at 6.83 Å and none at 8.04 Å", "energy_meV_per_magnetic_atom": 1.9}]}, "structure": {"cell": {"a": 4.023, "b": 8.042, "c": 6.829}, "sites": [["Nd", "1a", 0, 0, 0], ["Nd", "2h", 0.5, 0.2509, 0.3514], ["Eu", "1b", 0, 0.5, 0.0074], ["O", "1c", 0.5, 0, 0.1761], ["O", "1d", 0.5, 0.5, 0.1742], ["O", "2g", 0, 0.2534, 0.175], ["Cl", "1a", 0, 0, 0.5452], ["Cl", "1b", 0, 0.5, 0.5481], ["Cl", "2h", 0.5, 0.2494, 0.8051]], "relaxed_in": "r²SCAN", "starting_structure": "a calculated one, made by putting other elements into a structure from the Materials Project or the Crystallography Open Database and relaxing it with the learned potential PET-OMat"}, "ground_state": {"method": "r²SCAN", "program": "our DFT code", "energy_above_hull_meV_per_atom": 3}, "notes_on_the_results": {"notes": ["By their coarse meshes of k-points, the list's energies can be several meV off.", "Its Eu has a moment of about 6 μB, which marks it as trivalent, or nearly so. The real trivalent ion has no moment in its ground state, since its orbital moment, which is left out here, cancels its spin. r²SCAN also puts its one empty majority-spin 4f level at or just above the Fermi level, which closes any real gap or makes it far too narrow.", "The magnetic order is undecided, since the lowest states are too close to rank with confidence. One of them has opposed spins and no net moment, and the values are for another.", "This is the lowest state found from eight collinear starts. The list's distances and energies, per Eu, are from rougher runs with fewer k-points, on the structure relaxed from parallel spins. With the full k-points, and relaxed only where that promised a gain, the best other state lies 0.1 meV per Eu higher. In the rougher runs, an opposed order at +2.0 meV per Eu has a gap in r²SCAN that is 0.26 eV wider than parallel spins'. The list leaves out further states, from +1.9 up."]}}